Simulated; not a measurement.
{"material": "Pm-3m LaZn(110) on Im-3m Mo(110)", "family": "joints between two conductors", "design": {"substrate": "Mo", "film": "LaZn", "fit": 1}, "method": "One abrupt interface between two stoichiometric slabs in vacuum, at 0 K, with the film strained to the substrate. Indices are on the axes of each space group's standard setting. Each crystal was relaxed beforehand in r²SCAN+rVV10 in VASP. The learned potential PET-MAD ranked its faces and endings, and with D3 chose the arrangement, and but for magnetic metals and some other magnets set the film's thinning and inner displacements and each slab's far face, which DFT holds as they are. r²SCAN+rVV10 in our DFT code (PAW, 480 eV, dipole correction) relaxed up to 6 Å on each side of the interface, and the same atoms of each slab alone, for up to three pairs of endings. The values are those of the pair with the highest work of separation less the cost of its two cuts, which is the potential's less what the bare slabs gain in DFT.", "check_against_measurements": {"summary": "The works were compared with published values for 30 pairs. The 6 pairs of solid elements, whose values rest on estimated surface energies, were 0.27 J/m² off (root mean square), but the 24 of a metal on a carbide, nitride or boride, mostly measured as liquid drops and then raised by 28% (the median by which the solid metals' calculated surface energies exceed their liquids' measured surface tensions), were 1.3 J/m² too high on average, and their differences hardly beat predicting none (1.15 against 1.26 J/m²). The work functions of 41 faces, nearly all of elements, were 0.31 eV off, and 0.11 eV too low on average. Works between other compounds, and the distance, are unchecked. About a fifth of the library was added after this comparison: most of its magnets, ordered alloys and semimetals, every crystal of over 24 atoms, and those with Pr, Nd or a noble gas.", "properties": {"work of separation": {"bar": "missed, with an error in a change of 1.18 J/m², against a bar of 0.45 and 1.44 for predicting no change", "least_change_taken_as_resolved": "1.45 J/m²"}, "contact potential": {"bar": "missed, with an error in a change of 0.41 eV, against a bar of 0.30 and 0.82 for predicting no change", "least_change_taken_as_resolved": "0.45 eV"}}}, "warnings": ["Nothing tests how far the two crystals would react in time, or whether this interface could be grown. Other faces, endings or oxygen contents can give very different values."], "substrate": {"formula": "Mo", "space_group": "Im-3m", "lattice_lengths_A": [3.149, 3.149, 3.149], "face": "(110)", "cells_in_the_ending": 1, "outer_planes_before_relaxing": "Mo, Mo at 2.2 Å", "bare_work_function_eV": 4.68}, "film": {"formula": "LaZn", "space_group": "Pm-3m", "lattice_lengths_A": [3.736, 3.736, 3.736], "face": "(110)", "cells_in_the_ending": 1, "outer_planes_before_relaxing": "LaZn, LaZn at 2.6 Å", "on_the_relaxed_bare_face": "each element's outermost atom lies at a depth of 0.0 Å for Zn and 0.0 Å for La", "note": "The lattice lengths are the unstrained crystal's, and the bare levels the strained film's.", "bare_work_function_eV": 3.2}, "fit": "2 cells of LaZn(110) on 6 of Mo(110), with [1-10] along [1-1-1], in 42.1 Å² and 56 atoms; the film is strained by +3.2% and +3.2% in the plane and −2.8% along its normal", "values": {"work_of_separation_J_per_m2": 3.06, "shortest_distance_across_A": 2.65, "contact_potential_eV": -1.47}, "standard_errors": {}, "definitions": {"work_of_separation_J_per_m2": "The energy to part the interface into two relaxed slabs, with the film still strained.", "shortest_distance_across_A": "The shortest distance between an atom of the substrate and one of the film.", "contact_potential_eV": "The film's work function less the substrate's, on the bare faces that join."}, "search": ["the learned potential PET-MAD, with D3's dispersion, relaxed 32 placings, and has a work of separation of 3.13 J/m² for this one", "LaZn ends, before relaxing and in one cell of its face, in LaZn, LaZn at 2.6 Å"], "other_endings": [], "bonding": "shortest distance across 2.65 Å (Zn–Mo, the film's atom first); contacts within 1.17 times their covalent radii and 0.7 Å of both atoms' shortest: Zn–Mo 14.3 per nm² at 2.65–3.20 Å, La–Mo 9.5 per nm² at 2.69–3.29 Å", "structure": {"cell_A": [[-5.454, 0.0, 0.0], [0.0, -7.713, 0.0], [0.0, 0.0, 38.4]], "symbols": "Mo Mo Mo Mo Mo Mo Mo Mo Mo Mo Mo Mo Mo Mo Mo Mo Mo Mo Mo Mo Mo Mo Mo Mo Mo Mo Mo Mo Mo Mo Mo Mo Mo Mo Mo Mo La Zn La Zn La Zn La Zn La Zn La Zn La Zn La Zn La Zn La Zn", "substrate_atoms": 36, "positions_from_the_learned_potential_A": [[-2.73, -3.85, 7.52], [-3.64, -5.14, 9.64], [-2.73, -3.86, 11.86], [-3.64, -5.14, 14.08], [-2.71, -3.85, 16.31], [-3.63, -5.14, 18.37], [-3.64, -1.28, 7.52], [-4.54, -2.57, 9.64], [-3.64, -1.29, 11.86], [-4.54, -2.57, 14.08], [-3.62, -1.29, 16.3], [-4.59, -2.6, 18.5], [-0.0, -3.85, 7.52], [-0.91, -5.14, 9.64], [0.0, -3.86, 11.86], [-0.91, -5.14, 14.07], [-0.03, -3.83, 16.33], [-0.93, -5.16, 18.59], [-0.91, -1.28, 7.52], [-1.82, -2.57, 9.64], [-0.91, -1.29, 11.86], [-1.81, -2.57, 14.07], [-0.91, -1.29, 16.3], [-1.84, -2.54, 18.56], [-1.82, -6.42, 7.52], [-2.73, -0.0, 9.64], [-1.82, -6.43, 11.86], [-2.73, -7.71, 14.08], [-1.8, -6.44, 16.32], [-2.72, -0.01, 18.47], [-4.55, -6.42, 7.52], [-0.0, -0.0, 9.64], [-4.54, -6.43, 11.86], [-0.0, -7.71, 14.07], [-4.57, -6.43, 16.29], [-5.4, -7.69, 18.45], [-3.99, -1.45, 30.88], [-1.27, -3.38, 30.84], [-1.27, -1.45, 28.35], [-4.0, -3.38, 28.45], [-4.0, -1.45, 25.84], [-1.27, -3.38, 25.84], [-1.61, -1.46, 23.29], [-4.53, -3.41, 23.4], [-3.99, -1.4, 21.04], [-0.93, -3.53, 20.87], [-3.99, -5.31, 30.88], [-1.27, -7.23, 30.84], [-1.27, -5.31, 28.35], [-4.0, -7.24, 28.45], [-4.0, -5.31, 25.84], [-1.27, -7.24, 25.84], [-1.61, -5.33, 23.39], [-4.5, -7.21, 23.45], [-3.82, -5.32, 21.0], [-1.2, -7.07, 20.74]], "relaxed_positions_A": [[-2.73, -3.85, 7.52], [-3.64, -5.14, 9.64], [-2.73, -3.86, 11.86], [-3.64, -5.14, 14.09], [-2.72, -3.86, 16.32], [-3.63, -5.14, 18.4], [-3.64, -1.28, 7.52], [-4.54, -2.57, 9.64], [-3.64, -1.29, 11.86], [-4.55, -2.57, 14.09], [-3.64, -1.29, 16.3], [-4.6, -2.6, 18.48], [-0.0, -3.85, 7.52], [-0.91, -5.14, 9.64], [0.0, -3.86, 11.86], [-0.91, -5.14, 14.08], [-0.02, -3.84, 16.33], [-0.92, -5.16, 18.59], [-0.91, -1.28, 7.52], [-1.82, -2.57, 9.64], [-0.91, -1.29, 11.86], [-1.82, -2.57, 14.08], [-0.92, -1.29, 16.3], [-1.85, -2.55, 18.52], [-1.82, -6.42, 7.52], [-2.73, -0.0, 9.64], [-1.82, -6.43, 11.86], [-2.73, -7.71, 14.09], [-1.81, -6.43, 16.31], [-2.73, 0.0, 18.5], [-4.55, -6.42, 7.52], [0.0, -0.0, 9.64], [-4.54, -6.43, 11.86], [-0.01, -7.71, 14.08], [-4.56, -6.43, 16.3], [-5.43, -7.7, 18.48], [-3.99, -1.47, 31.16], [-1.26, -3.4, 31.11], [-1.26, -1.47, 28.62], [-3.99, -3.4, 28.72], [-3.99, -1.47, 26.12], [-1.26, -3.4, 26.12], [-1.4, -1.43, 23.47], [-4.2, -3.39, 23.59], [-4.0, -1.47, 21.03], [-1.07, -3.53, 20.86], [-3.99, -5.32, 31.16], [-1.26, -7.25, 31.11], [-1.26, -5.33, 28.62], [-3.99, -7.25, 28.72], [-3.99, -5.33, 26.12], [-1.26, -7.25, 26.12], [-1.37, -5.3, 23.5], [-4.17, -7.27, 23.64], [-3.92, -5.39, 21.06], [-1.25, -7.1, 20.77]], "largest_force_eV_per_A": 0.052}, "run_times": ["structure search with the learned potential PET-MAD and D3 (56 atoms): 64 s on 16 vCPUs (Intel Xeon).", "r²SCAN+rVV10 relaxation of a slab in our DFT code, 3 runs (20 to 56 atoms): 18 to 217 s each on 16 vCPUs (AMD EPYC, Intel Xeon).", "r²SCAN+rVV10 single point of a slab in our DFT code, 3 runs (20 to 56 atoms): 16 to 82 s each on 16 vCPUs (AMD EPYC, Intel Xeon)."]}